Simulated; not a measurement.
{"formula": "HfTi2S", "space_group": "Cmcm", "property": "orbital make-up of the electronic states", "method": {"name": "r²SCAN, with Löwdin's projections of the states", "program": "our DFT code", "known_error": "In our tests on 61 crystals, our DFT code and VASP agreed within 0.05 eV on a centre and 1 point on a share nine times in ten, but another choice of orbitals often changes a share by 10 to 60% of itself, and typically moves a centre by 0.1 eV, or by 0.3 for an early metal's d and 0.7 for a metal's p."}, "notes": ["Our DFT code projects the states on free atoms' orbitals, made orthogonal by Löwdin's method, and our own script averages over energy, so counts and shares are approximate.", "A shell's centre is the mean energy of the middle 80% of its filled states, over all its element's atoms, and its marks are the means around their 10% and 90% points. Its count includes its share of the bonds, so a formally empty shell has one too.", "Energies are from the Fermi level, and states are counted down to −17 eV. A shell may have gaps between its marks, so its centre is a mean and needn't be a level. Weight in a distant band can pull a mark far out, and the centre too.", "Densities of states are of both spins, and are converged to about 5%, except beside narrow peaks and in dips. Those at the Fermi level are averaged over about 0.1 eV, so beside a steep edge they take in its tail.", "The rest of the states lies in shells that aren't named, such as most elements' outer s, or in no orbital, as between the atoms. Most metals' empty p shells aren't projected on, so their neighbours' counts and shares take in part of that weight.", "These states are calculated without spin–orbit coupling, which would split Hf 5d."], "structure": {"cell": {"a": 3.453, "b": 9.607, "c": 7.759}, "sites": [["Hf", "4c", 0, 0.0511, 0.25], ["Ti", "8f", 0, 0.356, 0.0469], ["S", "4c", 0, 0.7654, 0.25]], "relaxed_in": "r²SCAN", "starting_structure": "a calculated one from the Alexandria database"}, "values": {"filled_shells": {"Hf 5d": {"electrons_per_atom": 3.2, "centre_eV": -2.05, "lower_mark_eV": -7.0, "upper_mark_eV": -0.6}, "Ti 3d": {"electrons_per_atom": 3.0, "centre_eV": -1.56, "lower_mark_eV": -5.4, "upper_mark_eV": -0.4}, "S 3p": {"electrons_per_atom": 4.4, "centre_eV": -6.46, "lower_mark_eV": -7.5, "upper_mark_eV": -4.6}}, "states_at_the_fermi_level_per_eV_per_atom": 0.6, "mean_states_per_eV_per_atom_in_ranges_from_the_fermi_level": {"−1.5 to 0 eV": 0.93, "−0.3 to 0 eV": 0.52, "0 to 0.3 eV": 0.75, "0 to 1.5 eV": 0.75}, "shares_at_the_fermi_level_percent": {"Ti 3d": 73, "Hf 5d": 18, "S 3p": 1, "the rest": 9}, "states_at_the_fermi_level_per_eV_per_atom_of_its_element": {"Hf 5d": 0.43, "Ti 3d": 0.86, "S 3p": 0.025}}, "ground_state": {"method": "r²SCAN", "program": "our DFT code", "energy_above_hull_meV_per_atom": 0, "magnetic_order": "none"}, "notes_on_the_results": {"notes": ["Within 1.5 eV of the Fermi level the density of states, per eV and atom and averaged over about 0.1 eV, is highest (1.20) at −1.00 eV. It stays above half of that from −2.12 to −0.28 eV, which reaches beyond those 1.5 eV. Within 1.5 eV of the Fermi level it is lowest (0.50) at −0.15 eV."]}, "run_times": {"this_property": ["Our DFT code, r²SCAN single point with density of states (8 atoms, 605 k-points, 3,600-point k-mesh for the density of states): 28 s on 16 vCPUs (AMD EPYC)."]}}